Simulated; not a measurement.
{"formula": "MgHgZn2Se4", "space_group": "I-42m", "property": "surface energy and band edges", "of": {"face": "(0 0 1)", "termination": "half a plane of Zn, with 2 Se at 1.36 Å beneath it as cut"}, "method": {"name": "r²SCAN+rVV10 on a slab, with HSE06 for the band edges that are marked so", "program": "dft", "known_error": "In our tests on ten faces, ionisation energies were on average 0.4 eV off in HSE06 and 0.8 in r²SCAN, and up to 1.1 and 1.7 too low (MgO), and seven faces' affinities 0.3 and 0.4 eV off on average, and up to 0.9 and 1.2; the surface energy is untested."}, "notes": ["The cut leaves half of one plane on each side, and a face that ends in a whole plane can have very different values.", "The cut breaks 11.9 Zn–Se (2.46 Å) bonds per nm², for the two new faces together.", "The slab is bare and stoichiometric. A learned potential (PET-OMat) chose its cut and starting positions, from which r²SCAN+rVV10 relaxed it, with its middle held. A reconstruction may have been missed.", "The remaining notes are on the crystal's structure and ground state.", "The gap in r²SCAN+rVV10 is typically 20 to 30% too narrow, by our tests.", "With spin–orbit coupling a gap in r²SCAN+rVV10 is usually too narrow, so it needn't be nearer the real one than the gap without."], "caution": "Some of these results are doubtful; see the notes after them.", "structure": {"cell": {"a": 5.789, "c": 11.845}, "sites": [["Mg", "2a", 0, 0, 0], ["Hg", "2b", 0, 0, 0.5], ["Zn", "4d", 0, 0.5, 0.25], ["Se", "8i", 0.2421, 0.2421, 0.1352]], "relaxed_in": "r²SCAN+rVV10", "starting_structure": "a calculated one from the Alexandria database", "slab": {"atoms": 32, "thickness_A": 23.7, "surface_cell": {"a": 5.79, "b": 5.79, "gamma": 90.0}}}, "values": {"surface_energy_J_per_m2": 0.63, "ionisation_energy_eV": 5.8, "electron_affinity_eV": 4.35, "ionisation_energy_hse06_eV": 6.07, "electron_affinity_hse06_eV": 4.1, "gap_at_face_eV": 1.45, "tensile_surface_stress_averaged_over_directions_N_per_m": -0.2, "outer_atoms_move_out_from_slab_middle_A": {"Zn": -1.22}}, "ground_state": {"method": "r²SCAN+rVV10", "program": "dft", "energy_above_hull_meV_per_atom": 29, "magnetic_order": "none"}, "notes_on_the_results": {"notes": ["Relaxing moves Zn atoms by up to 1.2 Å, so the values are of a face that has rearranged, and may no longer end as it was cut.", "The values leave out spin–orbit coupling, which takes the crystal's gap from 1.45 to 1.34 eV, and can move both band edges."]}, "run_times": {"this_property": ["The learned potential PET-OMat, first guess at the structure, which DFT may not use (8 atoms): 8 s on 4 vCPUs (AMD EPYC).", "The learned potential PET-OMat, screening and relaxations of candidate slabs, 3 runs (at most 128 atoms): from 45 s (1 face) to 6.7 min (13 faces) on 16 vCPUs (AMD EPYC), summing to 8.4 min.", "r²SCAN+rVV10 relaxation in a fixed cell, 6 runs (cell with vacuum): from 14 s (32 atoms, 9 k-points, 2 steps) to 53 s (40 atoms, 9 k-points, 5 steps) on 16 vCPUs (AMD EPYC), summing to 3.3 min.", "r²SCAN+rVV10 single point, 6 runs (cell with vacuum): from 19 s (40 atoms, 3 k-points) to 73 s (64 atoms, 8 k-points) on 16 vCPUs (AMD EPYC), summing to 3.6 min.", "r²SCAN+rVV10 single point, 7 runs: from 10 s (8 atoms, 54 k-points) to 47 s (24 atoms, 16 k-points, cell with vacuum) on 4 vCPUs (AMD EPYC), summing to 3.0 min.", "r²SCAN+rVV10 single point with band energies, 3 runs (cell with vacuum): from 50 s (40 atoms, 9 k-points, bands at 13 k-points) to 3.7 min (64 atoms, 8 k-points, bands at 18 k-points) on 16 vCPUs (AMD EPYC), summing to 5.5 min.", "r²SCAN+rVV10 single point with band energies, 2 runs (8 atoms, bands at 1 k-point): 8 s (32 k-points) and 9 s (75 k-points) on 4 vCPUs (AMD EPYC).", "HSE06 single point (8 atoms, 75 k-points): 18 s on 16 vCPUs (AMD EPYC).", "HSE06 single point, 3 runs (cell with vacuum): from 4.1 min (24 atoms, 9 k-points) to 54 min (40 atoms, 3 k-points) on 16 vCPUs (AMD EPYC), summing to 62 min.", "Together these used 22 vCPU-hours.", "These runs were for 3 cuts of its faces together."]}}